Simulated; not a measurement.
{"formula": "Ag2ZnSiO4", "space_group": "Pc", "property": "Raman spectrum", "method": {"name": "harmonic modes at Γ, from force constants, Born charges and Raman tensors by perturbation theory in r²SCAN, with Placzek's formula for a powder's areas at 532 nm and 300 K, off resonance", "program": "The DFT code, with our own scripts for the modes, their symmetries and their areas", "known_error": "In our tests on 40 insulators, half of 110 measured Raman lines were met within 1.4%, and nine in ten within 7%; the line of largest area was the one that is measured strongest in 8 of 10 crystals (whose spectra we took from memory), and no efficiency was set against a measured one."}, "notes": ["Strongest means of largest area. Widths aren't calculated, and a narrow line may stand taller.", "Only a few kinds of bond are examined in naming a mode's motion, so it may also stretch others.", "The remaining notes are on the crystal's structure and ground state.", "r²SCAN puts Cu's and Ag's filled d levels too high, so such a compound's gap is typically 0.8 to 1.5 eV too narrow, and can close."], "caution": "Some of these results are doubtful; see the notes after them.", "structure": {"cell": {"a": 5.467, "b": 5.456, "c": 8.774, "beta": 127.51}, "sites": [["Ag", "2a", 0, 0.1995, 0], ["Ag", "2a", 0.2197, 0.2981, 0.7356], ["Zn", "2a", 0.4809, 0.1914, 0.4924], ["Si", "2a", 0.7343, 0.3115, 0.2442], ["O", "2a", 0.0648, 0.2894, 0.2816], ["O", "2a", 0.4742, 0.1536, 0.0517], ["O", "2a", 0.6248, 0.4017, 0.7112], ["O", "2a", 0.7692, 0.2069, 0.4313]], "relaxed_in": "r²SCAN", "starting_structure": "a measured one from the Crystallography Open Database"}, "values": {"lines_allowed_by_symmetry": 45, "strongest_line_cm-1": 856, "strongest_line_percent_of_area": 52, "strongest_line_efficiency_1e-9_per_cm_per_sr": 130, "total_efficiency_1e-9_per_cm_per_sr": 250, "lines": [{"frequency_cm-1": 40, "symmetry": "A′", "area_percent_of_strongest": null, "kinetic_energy_and_motion": "Ag 82%"}, {"frequency_cm-1": 44, "symmetry": "A″", "area_percent_of_strongest": null, "kinetic_energy_and_motion": "Ag 86%"}, {"frequency_cm-1": 52, "symmetry": "A″", "area_percent_of_strongest": 2, "kinetic_energy_and_motion": "Ag 77%"}, {"frequency_cm-1": 53, "symmetry": "A′", "area_percent_of_strongest": 4, "kinetic_energy_and_motion": "Ag 93%"}, {"frequency_cm-1": 55, "symmetry": "A″", "area_percent_of_strongest": 3, "kinetic_energy_and_motion": "Ag 82%"}, {"frequency_cm-1": 61, "symmetry": "A′", "area_percent_of_strongest": 1, "kinetic_energy_and_motion": "Ag 94%"}, {"frequency_cm-1": 67, "symmetry": "A″", "area_percent_of_strongest": "<1", "kinetic_energy_and_motion": "Ag 93%"}, {"frequency_cm-1": 72, "symmetry": "A′", "area_percent_of_strongest": 3, "kinetic_energy_and_motion": "Ag 95%"}, {"frequency_cm-1": 73, "symmetry": "A″", "area_percent_of_strongest": 2, "kinetic_energy_and_motion": "Ag 97%"}, {"frequency_cm-1": 92, "symmetry": "A″", "area_percent_of_strongest": "<1", "kinetic_energy_and_motion": "Ag 43%, Zn 28%, O 20%"}, {"frequency_cm-1": 109, "symmetry": "A′", "area_percent_of_strongest": 8, "kinetic_energy_and_motion": "Zn 41%, Ag 30%, O 19%"}, {"frequency_cm-1": 128, "symmetry": "A′", "area_percent_of_strongest": 5, "kinetic_energy_and_motion": "Zn 47%, Ag 37%"}, {"frequency_cm-1": 130, "symmetry": "A″", "area_percent_of_strongest": "<1", "kinetic_energy_and_motion": "Zn 66%, O 15%"}, {"frequency_cm-1": 132, "symmetry": "A′", "area_percent_of_strongest": 2, "kinetic_energy_and_motion": "Zn 54%, Ag 25%"}, {"frequency_cm-1": 157, "symmetry": "A″", "area_percent_of_strongest": "<1", "kinetic_energy_and_motion": "Zn 51%, O 32%, Ag 16%"}, {"frequency_cm-1": 184, "symmetry": "A″", "area_percent_of_strongest": 2, "kinetic_energy_and_motion": "O 58%, Zn 30%"}, {"frequency_cm-1": 191, "symmetry": "A′", "area_percent_of_strongest": 7, "kinetic_energy_and_motion": "O 88%; turns SiO₄ groups"}, {"frequency_cm-1": 220, "symmetry": "A″", "area_percent_of_strongest": 3, "kinetic_energy_and_motion": "O 69%, Ag 17%"}, {"frequency_cm-1": 225, "symmetry": "A′", "area_percent_of_strongest": 2, "kinetic_energy_and_motion": "O 68%"}, {"frequency_cm-1": 239, "symmetry": "A′", "area_percent_of_strongest": "<1", "kinetic_energy_and_motion": "O 52%, Zn 36%"}, {"frequency_cm-1": 258, "symmetry": "A″", "area_percent_of_strongest": "<1", "kinetic_energy_and_motion": "O 64%, Zn 21%"}, {"frequency_cm-1": 277, "symmetry": "A′", "area_percent_of_strongest": "<1", "kinetic_energy_and_motion": "O 55%, Zn 23%, Si 19%"}, {"frequency_cm-1": 287, "symmetry": "A″", "area_percent_of_strongest": "<1", "kinetic_energy_and_motion": "O 53%, Zn 22%, Si 22%"}, {"frequency_cm-1": 302, "symmetry": "A′", "area_percent_of_strongest": "<1", "kinetic_energy_and_motion": "O 72%, Zn 17%"}, {"frequency_cm-1": 316, "symmetry": "A″", "area_percent_of_strongest": "<1", "kinetic_energy_and_motion": "O 76%; turns SiO₄ groups"}, {"frequency_cm-1": 331, "symmetry": "A″", "area_percent_of_strongest": "<1", "kinetic_energy_and_motion": "O 78%, Si 16%; turns SiO₄ groups"}, {"frequency_cm-1": 343, "symmetry": "A′", "area_percent_of_strongest": 2, "kinetic_energy_and_motion": "O 93%; bends SiO₄ groups"}, {"frequency_cm-1": 357, "symmetry": "A″", "area_percent_of_strongest": "<1", "kinetic_energy_and_motion": "O 94%; bends SiO₄ groups"}, {"frequency_cm-1": 390, "symmetry": "A′", "area_percent_of_strongest": 15, "kinetic_energy_and_motion": "O 93%; turns SiO₄ groups"}, {"frequency_cm-1": 448, "symmetry": "A′", "area_percent_of_strongest": 1, "kinetic_energy_and_motion": "O 94%; bends SiO₄ groups"}, {"frequency_cm-1": 451, "symmetry": "A″", "area_percent_of_strongest": 1, "kinetic_energy_and_motion": "O 85%; bends SiO₄ groups"}, {"frequency_cm-1": 478, "symmetry": "A″", "area_percent_of_strongest": 1, "kinetic_energy_and_motion": "O 69%, Si 22%; bends SiO₄ groups"}, {"frequency_cm-1": 481, "symmetry": "A′", "area_percent_of_strongest": 4, "kinetic_energy_and_motion": "O 68%, Si 25%; bends SiO₄ groups"}, {"frequency_cm-1": 509, "symmetry": "A′", "area_percent_of_strongest": "<1", "kinetic_energy_and_motion": "O 68%, Si 28%; bends SiO₄ groups"}, {"frequency_cm-1": 514, "symmetry": "A″", "area_percent_of_strongest": "<1", "kinetic_energy_and_motion": "O 73%, Si 27%; bends SiO₄ groups"}, {"frequency_cm-1": 522, "symmetry": "A′", "area_percent_of_strongest": "<1", "kinetic_energy_and_motion": "O 71%, Si 25%; bends SiO₄ groups"}, {"frequency_cm-1": 550, "symmetry": "A″", "area_percent_of_strongest": "<1", "kinetic_energy_and_motion": "O 79%, Si 16%; bends SiO₄ groups"}, {"frequency_cm-1": 849, "symmetry": "A″", "area_percent_of_strongest": "<1", "kinetic_energy_and_motion": "O 98%; stretches Si–O symmetrically"}, {"frequency_cm-1": 856, "symmetry": "A′", "area_percent_of_strongest": 100, "kinetic_energy_and_motion": "O 94%; stretches Si–O"}, {"frequency_cm-1": 869, "symmetry": "A′", "area_percent_of_strongest": 9, "kinetic_energy_and_motion": "O 64%, Si 36%; stretches Si–O antisymmetrically"}, {"frequency_cm-1": 883, "symmetry": "A′", "area_percent_of_strongest": 3, "kinetic_energy_and_motion": "O 61%, Si 39%; stretches Si–O antisymmetrically"}, {"frequency_cm-1": 886, "symmetry": "A″", "area_percent_of_strongest": 1, "kinetic_energy_and_motion": "O 60%, Si 40%; stretches Si–O antisymmetrically"}, {"frequency_cm-1": 895, "symmetry": "A′", "area_percent_of_strongest": 2, "kinetic_energy_and_motion": "O 62%, Si 37%; stretches Si–O antisymmetrically"}, {"frequency_cm-1": 904, "symmetry": "A″", "area_percent_of_strongest": "<1", "kinetic_energy_and_motion": "O 60%, Si 40%; stretches Si–O antisymmetrically"}, {"frequency_cm-1": 930, "symmetry": "A″", "area_percent_of_strongest": "<1", "kinetic_energy_and_motion": "O 63%, Si 37%; stretches Si–O antisymmetrically"}], "optical_modes_by_where_symmetry_allows_them": {"Raman and infrared": "22A′ + 23A″"}, "mean_electronic_permittivity": 4.04}, "ground_state": {"method": "r²SCAN", "program": "dft", "energy_above_hull_meV_per_atom": 15, "magnetic_order": "none"}, "notes_on_the_results": {"notes": ["Its lines under 50 cm⁻¹ aren't counted among the strongest, in the shares or in the efficiencies. They lie close to the laser's own line, and their areas go nearly as the inverse square of an unsure frequency. As calculated, and in percent of the strongest line above 50 cm⁻¹, those areas are 3 at 40 and under 1 at 44 cm⁻¹.", "In the vibration at 856 cm⁻¹, with the largest move of an atom taken as 0.1 Å, the first-order changes of length include +0.03 to +0.12 Å for Si–O (1.63 to 1.64 Å long), −0.07 to −0.04 Å for Zn–O (1.94 to 1.96 Å long, and changing most at 1.96) and −0.05 to −0.01 Å for Ag–O (2.33 to 2.52 Å long, and changing most at 2.36).", "For the three strongest lines above 50 cm⁻¹, the sites with at least 15% of the kinetic energy are: O2 (49%) and O3 (20%) in the A′ line at 856 cm⁻¹; O1 (31%), O3 (28%) and O4 (23%) in the A′ line at 390 cm⁻¹; Si (36%), O3 (31%) and O2 (19%) in the A′ line at 869 cm⁻¹. An element's sites are numbered in the structure's order.", "With a least direct gap of only 1.14 eV in r²SCAN, the Raman strengths are rough, and in our test a gap of 1.2 eV gave ZnO the wrong strongest line. They grow fast as a gap narrows, so any error in the gap shows in them, and a laser of 2.33 eV that is near the real gap, or above it, gives other strengths, by resonance.", "Polar modes are given at their transverse frequencies, with only the Raman area that is scattered within about 15 cm⁻¹ of those. Their longitudinal and oblique waves scatter at other frequencies, up to 955 cm⁻¹, and are left out of the lines, the total and the shares.", "A separate calculation of its harmonic spectrum, by frozen waves, found no imaginary mode at its own wavevectors."]}, "run_times": {"this_property": ["r²SCAN DFPT Γ-point phonons, permittivity and Born charges with their ground state (16 atoms, 120 k-points, further k-points of its own for the field's response): 8 s on one H100 GPU.", "r²SCAN DFPT Raman tensors and χ⁽²⁾ with their ground state (16 atoms, 75 k-points, 245-point k-mesh for the density and further k-points of its own for the field's response): 9.8 min on 16 vCPUs (Intel Xeon).", "Together these used 2.6 vCPU-hours and 8 s of an H100."]}}